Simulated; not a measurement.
{"formula": "Rb3AuGe4", "space_group": "Pmmn", "property": "orbital make-up of the electronic states", "method": {"name": "r²SCAN, with Löwdin's projections of the states", "program": "our DFT code", "known_error": "In our tests on 61 crystals, our DFT code and VASP agreed within 0.05 eV on a centre and 1 point on a share nine times in ten, but another choice of orbitals often changes a share by 10 to 60% of itself, and typically moves a centre by 0.1 eV, or by 0.3 for an early metal's d and 0.7 for a metal's p."}, "notes": ["Our DFT code projects the states on free atoms' orbitals, made orthogonal by Löwdin's method, and our own script averages over energy, so counts and shares are approximate.", "A shell's centre is the mean energy of the middle 80% of its filled states, over all its element's atoms, and its marks are the means around their 10% and 90% points. Its count includes its share of the bonds, so a formally empty shell has one too.", "Energies are from the valence-band top, and states are counted down to −12 eV, or −17 for Rb 4p, Ge 4s and Ge 4p. A shell may have gaps between its marks, so its centre is a mean and needn't be a level. Weight in a distant band can pull a mark far out, and the centre too.", "The shares of the highest filled and the lowest empty state are means over any states that are degenerate with them. Those within 0.3 eV can differ, since a flatter band nearby can outweigh that state.", "The rest of the states lies in shells that aren't named, such as most elements' outer s, or in no orbital, as between the atoms. Most metals' empty p shells aren't projected on, so their neighbours' counts and shares take in part of that weight.", "These states are calculated without spin–orbit coupling, which would split Au 5d and Rb 4p.", "The remaining notes are on the crystal's structure and ground state.", "In an intermetallic compound, boride, carbide or silicide of a transition metal, the gap in r²SCAN can be too wide as well as too narrow."], "structure": {"origin_choice": 2, "cell": {"a": 6.943, "b": 12.505, "c": 6.136}, "sites": [["Rb", "2a", 0.25, 0.25, 0.0705], ["Rb", "4e", 0.25, 0.0149, 0.6661], ["Au", "2b", 0.25, 0.75, 0.8096], ["Ge", "4e", 0.25, 0.6404, 0.1724], ["Ge", "4f", 0.5543, 0.25, 0.5576]], "relaxed_in": "r²SCAN", "starting_structure": "a measured one from the Crystallography Open Database"}, "values": {"filled_shells": {"Rb 4p": {"electrons_per_atom": 6.0, "centre_eV": -12.14, "lower_mark_eV": -12.4, "upper_mark_eV": -12.0}, "Au 5d": {"electrons_per_atom": 9.7, "centre_eV": -4.08, "lower_mark_eV": -5.2, "upper_mark_eV": -3.1}, "Ge 4s": {"electrons_per_atom": 1.6, "centre_eV": -7.16, "lower_mark_eV": -11.2, "upper_mark_eV": -2.2}, "Ge 4p": {"electrons_per_atom": 2.9, "centre_eV": -2.01, "lower_mark_eV": -7.5, "upper_mark_eV": -0.4}}, "shares_within_0.3_eV_of_the_valence_band_top_percent": {"Ge 4p": 80, "Au 5d": 10, "Ge 4s": 5, "the rest": 5}, "shares_within_0.3_eV_of_the_conduction_band_bottom_percent": {"Ge 4p": 59, "Ge 4s": 4, "Au 5d": 1, "the rest": 35}, "shares_of_the_highest_filled_state_percent": {"Ge 4p": 75, "Au 5d": 15, "Ge 4s": 7, "the rest": 4}, "shares_of_the_lowest_empty_state_percent": {"Ge 4p": 60, "Ge 4s": 3, "Au 5d": 2, "the rest": 35}}, "ground_state": {"method": "r²SCAN", "program": "our DFT code", "energy_above_hull_meV_per_atom": 0, "magnetic_order": "none"}, "notes_on_the_results": {"notes": ["The highest energy at which Rb 4p holds most of the states is −11.93 eV, and the next band begins 0.50 eV above that."]}, "run_times": {"this_property": ["Our DFT code, r²SCAN single point with density of states (16 atoms, 48 k-points, 360-point k-mesh for the density of states): 46 s on 16 vCPUs (AMD EPYC)."]}}